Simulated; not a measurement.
{"formula": "Tl3Sc2PuS6", "space_group": "C2/m", "property": "refractive index and optical absorption", "method": {"name": "r²SCAN by independent particles, moved to HSE06's gap, without excitons, local fields, phonons or spin–orbit coupling", "program": "dft", "known_error": "We have no test on magnets, and in our tests on 54 other crystals with direct gaps over 1.2 eV, it missed the refractive index measured below the gap by 3% on average."}, "notes": ["In a magnet one shift for all transitions is crude, and those within an ion's own shell, which colour many such crystals, are missing. With Tl and Pu, spin–orbit coupling could lower the edge by anything from almost nothing to about 1.2 eV, and no value from this spectrum is corrected for that. If p, d or f levels of Tl and Pu form a band edge, spin–orbit coupling mixes them, which can brighten a weak or forbidden transition, though not one that parity forbids, and can shrink the spread between polarisations. r²SCAN misplaces the f levels of Pu, so the transitions from or to them are unreliable.", "Spin–orbit coupling, which is left out, splits a partly filled f shell, and may change the gap and this spectrum markedly.", "The onsets share the error of HSE06's gap. We have no test on such magnets, and in our tests on four magnetic dioxides of actinides HSE06 missed the measured gap by 0.3 eV on average.", "The remaining notes are on the crystal's structure and ground state.", "A partly filled 5f shell has several states in r²SCAN, and a calculation can end in one that is up to 0.1 eV per atom above the lowest, with another gap and another ranking of the magnetic orders.", "r²SCAN puts the filled 5f levels of plutonium too high and the empty ones too low, so the real gap may be much wider than r²SCAN's.", "With spin–orbit coupling a gap in r²SCAN is usually too narrow, so it needn't be nearer the real one than the gap without.", "r²SCAN can choose the wrong magnetic order, or give one to a crystal that really has none."], "caution": "Some of these results are doubtful; see the notes after them.", "structure": {"cell": {"a": 6.797, "b": 11.695, "c": 7.78, "beta": 106.75}, "sites": [["Tl", "2a", 0, 0, 0], ["Tl", "4g", 0, 0.3361, 0], ["Sc", "4h", 0, 0.1664, 0.5], ["Pu", "2d", 0, 0.5, 0.5], ["S", "4i", 0.211, 0, 0.6896], ["S", "8j", 0.2403, 0.3243, 0.6933]], "relaxed_in": "r²SCAN", "starting_structure": "a calculated one from the Alexandria database"}, "values": {"refractive_index_at_long_wavelengths": 2.67, "electronic_permittivity": 7.12, "refractive_index_at_589_nm": 2.93, "refractive_index_at_589_nm_by_polarisation": {"at 29° from c": 2.9, "at 33° from b": 2.93, "at 56° from a": 2.95}, "birefringence_at_long_wavelengths": 0.033, "birefringence_at_589_nm": 0.048, "abbe_number": null, "onset_of_direct_absorption_at_1_per_μm_eV": 2.34, "onset_above_band_gap_eV": 0.57, "onset_of_direct_absorption_at_10_per_μm_eV": 2.74, "direct_absorption_at_589_nm_per_μm": 0.18, "efficiency_of_an_ideal_solar_cell_0.5_μm_thick_by_direct_absorption_percent": 14.7}, "ground_state": {"method": "r²SCAN", "program": "dft", "energy_above_hull_meV_per_atom": 11, "magnetic_order": "antiferromagnetic", "kind_of_order_is_decided_in_this_method": false}, "notes_on_the_results": {"notes": ["Every transition is moved up by 0.90 eV, which makes the least direct gap 1.83 eV, as in HSE06. The band gap in HSE06 is 1.76 eV, and without phonons nothing is absorbed between the two.", "The transition across r²SCAN's least direct gap is forbidden or nearly so: its Kane energy 2|p|²/m is under 0.01 eV. The first transition at that point whose mean Kane energy is 1 eV or more lies 2.02 eV higher.", "Direct absorption that is under 1 per μm, but can still matter in a thick piece, begins at the least direct gap of 1.83 eV.", "Some polarisation reaches 1 per μm at 1.95 eV, but from 2.01 to 2.28 eV none does, and only at 2.40 eV do they all. The first polarisation lies at 38° from c and the last at 6° from a, 85° apart. In between, the strongest absorption falls back to 0.25 per μm, at 2.10 eV.", "Up to 9 eV, the mean ε₂, smoothed by 0.1 eV, has a peak of 13 at 4.9 eV.", "Light of 589 nm lies above the direct gap, so the index there is the real part of a complex one, which we haven't tested and which can change fast with the wavelength. The mean index rises by 0.3047 from 656 to 486 nm, for an Abbe number of 6.3, which doesn't count, since the crystal absorbs at or near those wavelengths.", "Sunlight (AM1.5G) offers 20.7 mA/cm² above the band gap of 1.76 eV, of which a film 500 nm thick on a mirror, with no reflection at its front, absorbs 11.1 by direct transitions. With only the radiative loss of a perfect absorber with that gap, a film's efficiency would be 14.7%.", "A weaker band lies below the main absorption, and the onset at 1 per μm may be either's.", "The remaining notes are on the crystal's structure and ground state.", "The ground state's moments on plutonium are the spins alone, without the orbital moments that spin–orbit coupling brings. The real moments on plutonium, and their order, may be quite different, or they may vanish.", "The magnetic order is undecided, since the lowest states are too close to rank with confidence.", "The gap depends on the order: in r²SCAN and on the same k-points, another state, with a net moment of 5.0 μB per formula unit, has a gap that is 0.12 eV narrower."]}, "run_times": {"this_property": ["HSE06 single point with band energies, 2 runs (24 atoms, 18 k-points, bands at 8 k-points, spin-polarised): 36 to 61 min each on 32 vCPUs (Intel Xeon).", "PBEsol+U single point, 2 runs (24 atoms, 6 k-points, spin-polarised): 27 s to 4.2 min each on 4 vCPUs (Intel Xeon).", "PBEsol+U search for the lowest filling of the orbitals (24 atoms, 6 k-points, spin-polarised, light settings): 6.8 min on 4 vCPUs (Intel Xeon).", "r²SCAN single point with independent-particle optics, with its SCF unconverged, 2 runs (24 atoms, 90 k-points, 152 empty bands, spin-polarised): 4.9 to 7.5 min each on 16 vCPUs.", "r²SCAN single point with independent-particle optics (24 atoms, 90 k-points, 152 empty bands, k·p interpolation between the k-points, spin-polarised): 90 min on 32 vCPUs (Intel Xeon).", "r²SCAN single point with independent-particle optics (24 atoms, 90 k-points, 1 k-point for the optics, 80 empty bands, spin-polarised): 97 min on 16 vCPUs (Intel Xeon).", "Together these used 130 vCPU-hours."]}}